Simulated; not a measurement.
{"formula": "Ba4RhNBr2", "space_group": "P2/m", "property": "spin–orbit splittings at the band edges", "method": {"name": "r²SCAN with spin–orbit coupling", "program": "dft", "known_error": "In our tests on 11 semiconductors with no atom heavier than tellurium, r²SCAN's split-off energies were typically 5% under the measured ones (in Carrier and Wei, arXiv:cond-mat/0403409), while its gaps are usually too narrow, and its spin splittings have had only one test against measurement (Sakano et al., arXiv:1205.3005)."}, "notes": ["The bands, and so the gap, were made self-consistent with spin–orbit coupling, with no atom moved.", "The crystal has an inversion, which with time reversal keeps every level twofold, so no band's spins are split.", "Coordinates of k are in the reciprocal axes of the conventional cell."], "caution": "The crystal's structure or ground state is in some doubt; see the notes after the results.", "values": {"r²SCAN_gap_without_the_coupling_eV": 0.61, "r²SCAN_gap_with_the_coupling_eV": 0.6, "valence_top_at": "zone-boundary point k = (0, 0.5, 0.5)", "conduction_bottom_at": "zone-boundary point k = (0, 0, 0.5)", "valence_spin_splitting_meV": 0, "valence_spin_splitting_coefficient_α_eV_Å": 0, "conduction_spin_splitting_meV": 0, "conduction_spin_splitting_coefficient_α_eV_Å": 0}, "structure": {"cell": {"a": 7.443, "b": 4.293, "c": 8.235, "beta": 107.41}, "sites": [["Ba", "2m", 0.2786, 0, 0.8085], ["Ba", "2n", 0.2577, 0.5, 0.1966], ["Rh", "1a", 0, 0, 0], ["N", "1e", 0.5, 0.5, 0], ["Br", "1f", 0, 0.5, 0.5], ["Br", "1g", 0.5, 0, 0.5]], "relaxed_in": "r²SCAN+rVV10", "starting_structure": "a calculated one from the Alexandria database"}, "ground_state": {"method": "r²SCAN+rVV10", "program": "dft", "energy_above_hull_meV_per_atom": 10, "magnetic_order": "none"}, "notes_on_the_results": {"notes": ["Without the coupling, neither edge is a threefold level that lies clear of the other bands, so no split-off energy is given.", "The remaining notes are on the crystal's structure and ground state.", "In our tests on compounds of Rh, Ir, Pd, Pt or Au with oxygen or a halogen, so narrow a gap in r²SCAN+rVV10 was typically 45 to 65% narrower than HSE06's, which may itself be too wide."]}, "run_times": {"this_property": ["r²SCAN single point, 2 runs (8 atoms): 11 s (36 k-points) and 33 s (168 k-points) on 4 vCPUs (Intel Xeon).", "r²SCAN single point with band energies (8 atoms, 96 k-points, bands at 170 k-points): 11 s on 16 vCPUs (Intel Xeon).", "r²SCAN single point with band energies, 2 runs (8 atoms, 96 k-points): 17 s (bands at 19 k-points) and 28 s (bands at 36 k-points) on 4 vCPUs (Intel Xeon).", "r²SCAN+SOC single point with band energies (8 atoms, 60 k-points, with a search for the band edges over many further k-points): 21 s on 16 vCPUs (Intel Xeon).", "Together these used 14 vCPU-minutes."]}}